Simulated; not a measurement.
{"formula": "LaCo2Ga2", "space_group": "I4/mmm", "property": "magnetic moments under pressure", "method": {"name": "r²SCAN, from cells of slightly less and more volume with the shape and atoms relaxed, at 0 K", "program": "dft", "known_error": "In our tests of r²SCAN on three strongly magnetic metals, the net moment's fall with pressure was within 12% of the measured one in two of them, but three times too small in YFe₂, and in 29 crystals whose d ln m/d ln V was 1 or more, another meta-GGA found no magnetic order in half, and typically differed by a factor of two in the rest."}, "notes": ["The remaining notes are on the crystal's structure and ground state.", "r²SCAN puts the magnetic metals Cr, Fe and Co too low in energy beside many of their compounds, so one that has been made can seem unstable, most of all where that element is among its competing phases.", "r²SCAN can give a metal moments that are too large, or that the real one lacks, and can choose the wrong order."], "values": {"log_moment_slope_with_log_volume": 1.89, "hydrostatic_bulk_modulus_GPa": 81.3}, "structure": {"cell": {"a": 4.243, "c": 9.888}, "sites": [["La", "2a", 0, 0, 0], ["Co", "4d", 0, 0.5, 0.25], ["Ga", "4e", 0, 0, 0.3607]], "relaxed_in": "r²SCAN", "starting_structure": "a calculated one from the Alexandria database"}, "ground_state": {"method": "r²SCAN", "program": "dft", "energy_above_hull_meV_per_atom": 145, "magnetic_order": "antiferromagnetic"}, "notes_on_the_results": {"notes": ["With 2% less and more volume (steps of 0.02 in ln V), and the shape and atoms relaxed, in the same magnetic order, the pressure changes by +1.69 and −1.56 GPa, which is a bulk modulus of 81.3 GPa. Each 1% of volume changes a by 0.32% and c by 0.37%.", "The integral of the spin density's size, which is 0.67 μB per atom, changes by −3.99% when squeezed and by +3.58% when stretched, so d ln m/d ln V is 1.89."]}, "run_times": {"this_property": ["r²SCAN relaxation in a fixed cell, 5 runs (5 atoms, 972 k-points, spin-polarised): from 12 s (1 step) to 41 s (3 steps) on 16 vCPUs (Intel Xeon), summing to 2.0 min."]}}